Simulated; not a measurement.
{"formula": "KNa2BN2", "space_group": "I4/mmm", "property": "surface energy and band edges", "of": {"face": "(1 0 1)", "termination": "half a plane of K, with Na at 0.97 Å beneath it as cut"}, "method": {"name": "r²SCAN on a slab, with HSE06 for the band edges that are marked so", "program": "dft", "known_error": "In our tests on ten faces, ionisation energies were on average 0.4 eV off in HSE06 and 0.8 in r²SCAN, and up to 1.1 and 1.7 too low (MgO), and seven faces' affinities 0.3 and 0.4 eV off on average, and up to 0.9 and 1.2; the surface energy is untested."}, "notes": ["The cut leaves half of one plane on each side, and a face that ends in a whole plane can have very different values.", "The slab is bare and stoichiometric. A learned potential (PET-OMat) chose its cut and starting positions, from which r²SCAN relaxed it, with its middle held. A reconstruction may have been missed.", "The remaining notes are on the crystal's structure and ground state.", "The gap in r²SCAN is typically 20 to 30% too narrow, by our tests."], "structure": {"cell": {"a": 4.206, "c": 10.272}, "sites": [["K", "2a", 0, 0, 0], ["Na", "4d", 0, 0.5, 0.25], ["B", "2b", 0, 0, 0.5], ["N", "4e", 0, 0, 0.3691]], "relaxed_in": "r²SCAN", "starting_structure": "a calculated one from the Materials Project", "slab": {"atoms": 72, "thickness_A": 23.4, "surface_cell": {"a": 5.93, "b": 8.41, "gamma": 69.2}}}, "values": {"surface_energy_J_per_m2": 0.54, "ionisation_energy_eV": 2.02, "electron_affinity_eV": -0.44, "ionisation_energy_hse06_eV": 2.45, "electron_affinity_hse06_eV": -0.64, "tensile_surface_stress_averaged_over_directions_N_per_m": 0.0, "outer_atoms_move_out_from_slab_middle_A": {"K": -0.35}}, "ground_state": {"method": "r²SCAN", "program": "dft", "energy_above_hull_meV_per_atom": 0, "magnetic_order": "none"}, "notes_on_the_results": {"notes": ["The slab's lowest empty level lies 1.1 eV below the crystal's conduction band. It isn't counted as a state of the face, since it is bound by under 0.7 eV, if at all, and so probably spreads into the vacuum.", "The cut breaks 8.6 Na–N (2.43 Å) bonds per nm², besides 17.1 K–N (3.26 Å), 17.1 K–Na (3.32 Å) and 8.6 Na–B (3.32 Å) contacts, for the two new faces together."]}, "run_times": {"this_property": ["The learned potential PET-OMat, first guess at the structure, which DFT may not use (6 atoms): 11 s on 4 vCPUs (AMD EPYC).", "The learned potential PET-OMat, screening and relaxations of candidate slabs, 3 runs (at most 128 atoms): from 64 s (1 face) to 4.6 min (13 faces) on 16 vCPUs, summing to 6.8 min.", "r²SCAN relaxation in a fixed cell, 6 runs (cell with vacuum): from 11 s (30 atoms, 9 k-points, 6 steps) to 39 s (96 atoms, 4 k-points, 6 steps) on 16 vCPUs, summing to 2.3 min.", "r²SCAN single point, 7 runs (cell with vacuum): from 15 s (60 atoms, 4 k-points) to 30 s (72 atoms, 12 k-points) on 16 vCPUs (AMD EPYC), summing to 2.4 min.", "r²SCAN single point, 5 runs: from 6 s (6 atoms, 144 k-points) to 28 s (30 atoms, 16 k-points, cell with vacuum) on 4 vCPUs (AMD EPYC), summing to 70 s.", "r²SCAN single point with band energies, 3 runs (cell with vacuum): from 33 s (42 atoms, 16 k-points, bands at 38 k-points) to 65 s (96 atoms, 6 k-points, bands at 14 k-points) on 16 vCPUs (AMD EPYC), summing to 2.7 min.", "r²SCAN single point with band energies, 2 runs (6 atoms, bands at 1 k-point): 5 s (147 k-points) and 5 s (75 k-points) on 4 vCPUs (AMD EPYC).", "HSE06 single point with band energies (6 atoms, 147 k-points, bands at 1 k-point): 8 s on 16 vCPUs (AMD EPYC).", "HSE06 single point, 3 runs (cell with vacuum): from 31 s (30 atoms, 9 k-points) to 95 s (60 atoms, 4 k-points) on 16 vCPUs (AMD EPYC), summing to 3.4 min.", "Together these used 4.8 vCPU-hours.", "These runs were for 3 cuts of its faces together."]}}